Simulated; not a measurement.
{"material": "amorphous SiO₂/largely crystalline HfO₂ with an oxide layer of 75% Sn and 25% Ca", "family": "dipole layers between amorphous silica and largely crystalline hafnia", "design": {"dopant": "Ca", "codopant": "Sn", "share": 75}, "added_cations_1e14_per_cm2": {"Ca": 1.81, "Sn": 5.44}, "method": "Learned potentials made this structure. NEP89 quenched the two films, and PET-MAD relaxed them, and then, with every mass set to 25 u, melted the middle of the stack at 5000 K, held it at 3200 K for 4.5 ps, cooled it to 1400 K in 9 ps and then to 100 K, and relaxed it. r²SCAN at 500 eV (PAW, Γ point, dipole correction) then relaxed it for up to 12 steps, towards 0.12 eV/Å. Atoms tagged 0 stayed where the potentials put them, and those tagged 2 moved as one body. The undoped stacks' and crystalline oxides' values were calculated beforehand in the DFT code, with the same PAW files. A threshold shift is the vacuum step of a blank, which is the same stack with a layer of HfO₂, less this stack's.", "check_against_measurements": "This method missed its check: for six elements, differences between mean shifts were 0.32 V off, where 0.25 was allowed and predicting no change gives 0.44. That supports a large change's direction, and not its size. The other quantities are unchecked. No measured shift was compared for Ca. No measured shift was compared for Sn.", "limits": "There is no silicon channel, gate metal or fixed charge, and the layer was put at the interface by hand. The potentials have no explicit long-range electrostatics. PET-MAD's energies favour large dipoles more than r²SCAN's do, so it probably exaggerates differences between layers. The slab's free faces can set its gap. The melt's height is fixed by an assumed volume for each oxide, which the added thickness mostly repeats.", "note": "This is one small glass. Its step scatters from glass to glass by 0.6 to 1.2 V, depending on the layer, so only the mean of many is a prediction. A state's shares are as the DFT code divides it among the atoms, and another division would give other shares.", "zero_of_the_shifts": "The blank only adds HfO₂ to HfO₂, which should shift nothing, yet its vacuum step lies 0.26 ± 0.05 V from that of the stack with no layer, for an unknown cause. So the zero of these shifts is unsure by about that much, and those from the blank were mostly more negative than the measured ones. This layer's mean shift is negative from the blank and positive from the stack with no layer, so the calculation doesn't show which way it moves a threshold.", "threshold_shift_of_all_cells_V": {"mean": -0.205, "standard_error": 0.081, "cells": 120, "mean_from_the_stack_with_no_layer": 0.043}, "r2SCAN": {"vacuum_step_hafnia_less_silica_eV": -1.19, "slab_gap_eV": 2.878, "highest_filled_state_shares": {"O": 0.95, "Si": 0.0, "Hf": 0.05, "Ca": 0.0, "Sn": 0.0}, "lowest_empty_state_shares": {"O": 0.59, "Si": 0.04, "Hf": 0.03, "Ca": 0.0, "Sn": 0.34}, "threshold_shift_V": -0.238, "largest_force_left_eV_per_angstrom": 0.102, "dopants": {"Ca": {"effective_coordination_number": 4.89, "oxygen_bond_angstrom": 2.372, "share_of_its_oxygens_on_Si": 0.1, "share_of_its_oxygens_on_Hf": 0.8}, "Sn": {"effective_coordination_number": 4.86, "oxygen_bond_angstrom": 2.011, "share_of_its_oxygens_on_Si": 0.38, "share_of_its_oxygens_on_Hf": 0.62}}, "Si_O_Si_bridges": 41, "oxygens_on_one_Si": 14, "O_O_bonds": 0}, "structure_from_the_learned_potentials": {"cell_angstrom": [10.5, 10.5, 29.0], "elements": "O Si Si Si O O O Si O O O Si Si O Si O Si Si Si O Si O O Si O O O Si Si O O O O O Si O O Si O O Si O O O O Si O O Si O O O O Si O Si O O O Si Si O O Si O O O O O O O O O O O O O O O Hf O O O Hf O O O Hf O O Hf O Hf O O O O Hf O O O Hf O O Hf O O Hf Hf Hf O O O Hf O Hf O O O O O Hf Hf Hf Hf O O O Hf Hf O O Hf O O O Hf Hf Hf O Hf O O O O Ca O Ca O O Sn O O Sn O O O Sn Sn O O O Sn O Sn O", "tags": "0011110000011011100100011010011000111010011111001101010011111000110111101221211111121212122121112112222112212112212122121212211112221222112122211111111111111111111111", "positions_angstrom": [[3.377, 3.662, 5.923], [4.443, 4.417, 6.907], [6.945, 6.38, 9.112], [1.353, 5.282, 14.607], [7.042, 7.967, 12.757], [1.62, 9.379, 11.354], [4.053, 10.207, 8.372], [3.452, 9.07, 7.369], [10.32, 10.194, 5.737], [0.429, 7.787, 7.02], [9.6, 4.135, 7.235], [5.902, 10.22, 15.256], [4.794, 10.274, 9.824], [0.727, 4.237, 5.28], [2.885, 6.243, 12.035], [3.604, 0.498, 10.678], [0.623, 8.094, 11.212], [1.226, 7.245, 8.368], [0.24, 4.218, 8.353], [3.836, 7.463, 12.543], [5.361, 7.169, 6.852], [0.87, 9.965, 8.192], [9.397, 2.346, 5.246], [6.815, 8.477, 11.221], [0.895, 1.094, 10.088], [4.699, 8.564, 6.465], [8.114, 2.058, 10.174], [9.644, 3.925, 5.648], [10.428, 0.563, 8.867], [5.049, 0.974, 15.93], [9.014, 10.378, 9.308], [4.219, 6.012, 6.784], [7.773, 5.666, 7.879], [6.551, 6.678, 5.86], [2.026, 0.436, 11.115], [5.17, 3.365, 11.022], [10.058, 3.817, 9.806], [0.819, 9.331, 6.692], [0.924, 3.751, 14.884], [2.749, 7.837, 8.207], [1.814, 3.294, 6.126], [7.56, 7.375, 10.247], [1.965, 1.131, 12.582], [3.236, 3.776, 17.505], [5.89, 4.951, 13.117], [3.8, 8.216, 14.031], [6.019, 4.172, 6.514], [0.948, 5.666, 8.465], [7.723, 0.517, 10.066], [6.204, 0.536, 9.488], [9.992, 1.498, 7.614], [9.823, 8.289, 12.102], [1.41, 1.772, 5.716], [4.612, 4.47, 9.958], [2.364, 9.515, 6.241], [7.235, 5.285, 6.37], [7.281, 0.057, 14.37], [1.435, 6.757, 11.654], [0.406, 7.845, 9.636], [8.988, 3.217, 10.92], [6.379, 3.721, 12.105], [4.112, 3.984, 8.432], [5.928, 7.349, 8.379], [10.37, 1.303, 6.032], [5.96, 5.322, 9.787], [9.592, 2.511, 12.234], [1.483, 3.366, 7.724], [7.619, 9.966, 11.359], [5.345, 8.935, 10.638], [7.802, 4.267, 11.399], [3.498, 5.351, 10.818], [8.346, 4.826, 5.253], [0.192, 6.324, 14.231], [3.559, 5.292, 21.936], [0.058, 0.042, 21.933], [8.82, 1.4, 20.112], [7.058, 7.82, 21.746], [3.837, 3.287, 14.571], [8.841, 6.614, 20.148], [3.655, 7.895, 19.53], [5.323, 6.724, 20.127], [1.854, 1.422, 20.133], [3.471, 1.294, 17.994], [0.059, 3.818, 23.322], [1.685, 5.897, 16.129], [8.807, 2.525, 23.694], [0.538, 9.056, 16.826], [1.808, 1.155, 22.216], [9.903, 0.109, 13.794], [5.308, 7.777, 23.702], [3.559, 3.817, 23.319], [5.556, 9.177, 19.513], [5.31, 1.154, 22.216], [5.19, 3.875, 19.467], [1.892, 6.665, 19.983], [6.956, 1.227, 18.145], [3.557, 2.566, 21.733], [8.459, 1.945, 13.814], [5.204, 1.382, 20.037], [1.812, 4.965, 23.753], [3.558, 0.039, 21.93], [8.808, 6.41, 22.233], [1.808, 2.524, 23.687], [5.845, 5.121, 16.071], [1.905, 5.318, 18.247], [8.809, 10.221, 23.75], [0.059, 5.294, 21.941], [7.106, 7.942, 19.674], [0.058, 9.074, 23.329], [1.741, 10.326, 17.877], [1.572, 9.197, 19.542], [5.309, 2.524, 23.688], [0.051, 2.57, 21.735], [10.42, 7.236, 16.069], [5.309, 4.964, 23.752], [0.006, 8.013, 19.668], [0.05, 7.821, 21.747], [8.806, 7.778, 23.708], [3.567, 9.235, 17.969], [7.057, 2.568, 21.734], [6.351, 9.53, 16.659], [8.808, 1.158, 22.219], [7.134, 2.605, 19.574], [5.311, 6.406, 22.23], [7.06, 3.817, 23.321], [7.1, 6.596, 18.196], [0.004, 3.946, 17.863], [2.019, 0.863, 15.808], [5.269, 0.12, 18.132], [3.559, 9.073, 23.325], [7.061, 5.293, 21.938], [1.81, 10.22, 23.747], [0.062, 2.51, 19.596], [5.308, 10.22, 23.748], [1.806, 7.778, 23.7], [8.81, 4.966, 23.754], [8.808, 5.296, 18.525], [3.48, 2.677, 19.599], [7.059, 9.072, 23.328], [8.935, 3.86, 19.895], [1.809, 6.407, 22.23], [7.06, 0.04, 21.933], [3.556, 7.818, 21.745], [8.811, 8.97, 19.107], [9.167, 1.772, 15.796], [7.677, 5.939, 14.54], [4.181, 7.01, 15.034], [8.776, 0.111, 17.361], [8.821, 8.039, 15.12], [1.81, 3.93, 19.689], [8.594, 9.094, 13.459], [9.103, 5.601, 16.395], [6.73, 2.37, 12.903], [5.535, 5.266, 18.062], [4.888, 9.408, 14.251], [2.286, 8.823, 14.252], [8.468, 3.848, 14.44], [1.371, 0.075, 14.112], [9.74, 3.643, 15.992], [3.726, 6.316, 18.177], [0.228, 1.119, 18.132], [0.106, 6.639, 18.147], [4.537, 5.101, 14.612], [7.288, 4.023, 18.052], [3.449, 2.258, 16.153], [2.615, 5.353, 13.466]]}, "structure_after_r2SCAN": {"cell_angstrom": [10.5, 10.5, 29.0], "elements": "O Si Si Si O O O Si O O O Si Si O Si O Si Si Si O Si O O Si O O O Si Si O O O O O Si O O Si O O Si O O O O Si O O Si O O O O Si O Si O O O Si Si O O Si O O O O O O O O O O O O O O O Hf O O O Hf O O O Hf O O Hf O Hf O O O O Hf O O O Hf O O Hf O O Hf Hf Hf O O O Hf O Hf O O O O O Hf Hf Hf Hf O O O Hf Hf O O Hf O O O Hf Hf Hf O Hf O O O O Ca O Ca O O Sn O O Sn O O O Sn Sn O O O Sn O Sn O", "tags": "0011110000011011100100011010011000111010011111001101010011111000110111101221211111121212122121112112222112212112212122121212211112221222112122211111111111111111111111", "positions_angstrom": [[3.377, 3.662, 5.923], [4.443, 4.417, 6.907], [6.961, 6.386, 9.1], [1.529, 5.125, 14.355], [7.087, 7.928, 12.716], [1.59, 9.374, 11.376], [4.053, 10.207, 8.372], [3.452, 9.07, 7.369], [10.32, 10.194, 5.737], [0.429, 7.787, 7.02], [9.6, 4.135, 7.235], [6.047, 10.069, 15.011], [4.809, 10.259, 9.813], [0.727, 4.237, 5.28], [2.994, 6.218, 11.894], [3.614, 0.458, 10.674], [0.67, 8.04, 11.172], [1.226, 7.245, 8.368], [0.24, 4.218, 8.353], [3.934, 7.437, 12.389], [5.361, 7.169, 6.852], [0.87, 9.965, 8.192], [9.397, 2.346, 5.246], [6.85, 8.475, 11.196], [0.907, 1.086, 10.081], [4.699, 8.564, 6.465], [8.129, 2.043, 10.06], [9.644, 3.925, 5.648], [10.428, 0.563, 8.867], [5.363, 0.897, 15.685], [9.024, 10.346, 9.274], [4.219, 6.012, 6.784], [7.773, 5.666, 7.879], [6.551, 6.678, 5.86], [2.035, 0.423, 11.099], [5.226, 3.312, 10.97], [10.093, 3.8, 9.796], [0.819, 9.331, 6.692], [1.044, 3.602, 14.513], [2.749, 7.837, 8.207], [1.814, 3.294, 6.126], [7.591, 7.383, 10.213], [2.021, 1.107, 12.571], [3.453, 3.511, 17.284], [5.989, 4.878, 13.054], [3.906, 8.14, 13.885], [6.019, 4.172, 6.514], [0.948, 5.666, 8.465], [7.734, 0.496, 10.016], [6.21, 0.525, 9.459], [9.992, 1.498, 7.614], [9.845, 8.094, 12.034], [1.41, 1.772, 5.716], [4.687, 4.43, 9.916], [2.364, 9.515, 6.241], [7.235, 5.285, 6.37], [7.435, -0.088, 14.171], [1.544, 6.727, 11.525], [0.396, 7.862, 9.606], [9.012, 3.159, 10.852], [6.438, 3.64, 12.054], [4.112, 3.984, 8.432], [5.928, 7.349, 8.379], [10.37, 1.303, 6.032], [6.031, 5.287, 9.772], [9.634, 2.367, 12.109], [1.483, 3.366, 7.724], [7.659, 9.95, 11.312], [5.379, 8.928, 10.618], [7.859, 4.201, 11.371], [3.569, 5.332, 10.688], [8.346, 4.826, 5.253], [0.424, 6.238, 14.03], [3.899, 4.965, 21.606], [0.398, -0.286, 21.603], [9.137, 1.117, 19.796], [7.398, 7.492, 21.416], [3.947, 3.223, 14.396], [9.175, 6.36, 19.836], [3.924, 7.657, 19.214], [5.683, 6.37, 19.75], [2.186, 1.043, 19.725], [3.819, 1.069, 17.729], [0.399, 3.491, 22.992], [1.963, 5.639, 15.874], [9.147, 2.197, 23.363], [0.812, 8.865, 16.77], [2.148, 0.827, 21.885], [10.034, -0.064, 13.65], [5.648, 7.449, 23.371], [3.899, 3.489, 22.988], [5.847, 8.868, 19.227], [5.65, 0.826, 21.886], [5.486, 3.583, 19.188], [2.181, 6.36, 19.7], [7.291, 0.934, 17.834], [3.897, 2.238, 21.402], [8.532, 1.788, 13.661], [5.548, 1.088, 19.726], [2.152, 4.637, 23.422], [3.898, -0.289, 21.6], [9.148, 6.083, 21.903], [2.148, 2.197, 23.356], [5.988, 4.984, 15.943], [2.171, 5.041, 17.989], [9.149, 9.894, 23.419], [0.399, 4.967, 21.61], [7.468, 7.721, 19.368], [0.398, 8.746, 22.998], [2.076, 10.216, 17.832], [1.979, 8.882, 19.366], [5.649, 2.196, 23.358], [0.391, 2.242, 21.404], [10.712, 7.096, 15.875], [5.649, 4.636, 23.421], [0.348, 7.766, 19.362], [0.39, 7.493, 21.417], [9.146, 7.45, 23.378], [3.851, 9.032, 17.71], [7.397, 2.24, 21.403], [6.476, 9.266, 16.346], [9.148, 0.83, 21.888], [7.448, 2.312, 19.253], [5.651, 6.078, 21.899], [7.4, 3.489, 22.991], [7.471, 6.41, 17.866], [0.308, 3.724, 17.577], [2.269, 0.692, 15.67], [5.565, -0.142, 17.891], [3.899, 8.745, 22.995], [7.401, 4.965, 21.608], [2.15, 9.892, 23.416], [0.344, 2.277, 19.29], [5.648, 9.892, 23.417], [2.146, 7.45, 23.37], [9.15, 4.638, 23.423], [9.118, 5.054, 18.246], [3.793, 2.442, 19.304], [7.399, 8.744, 22.997], [9.244, 3.591, 19.601], [2.149, 6.079, 21.9], [7.4, -0.288, 21.603], [3.896, 7.49, 21.414], [9.143, 8.739, 18.846], [9.432, 1.588, 15.558], [7.774, 5.784, 14.535], [4.371, 6.96, 14.875], [9.139, -0.167, 17.056], [9.042, 7.927, 15.073], [2.102, 3.634, 19.455], [8.716, 8.928, 13.399], [9.407, 5.415, 16.152], [6.78, 2.257, 12.802], [5.846, 5.119, 17.94], [4.941, 9.385, 14.021], [2.371, 8.671, 14.161], [8.524, 3.669, 14.336], [1.477, -0.061, 14.03], [9.964, 3.461, 15.726], [3.978, 6.083, 17.894], [0.473, 0.926, 17.827], [0.423, 6.386, 17.876], [4.639, 5.035, 14.529], [7.563, 3.815, 17.799], [3.727, 2.062, 15.903], [2.796, 5.266, 13.268]]}, "run_times": ["melt and quench of 2 cells with the learned potential PET-MAD, 64 runs (166 atoms): 2,030 to 5,473 s each on 4 vCPUs (AMD EPYC, Intel Xeon).", "r²SCAN relaxation, 126 runs (166 atoms): 122 to 878 s each on 16 vCPUs (AMD EPYC, Intel Xeon).", "HSE06 single point, 4 runs (166 atoms): 543 to 712 s each on 16 vCPUs (AMD EPYC, Intel Xeon)."]}